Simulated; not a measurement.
{"formula": "La2GaSn", "space_group": "P2_1/m", "property": "Bader charges", "method": {"name": "r²SCAN, with Bader's analysis of the density", "program": "our DFT code", "known_error": "In our tests on over 100 crystals, our DFT code's and VASP's mean charges of an element differed by 0.01 e in the median, and by about 0.3 e at most, in perchlorates, where our DFT code's match a calculation with all the electrons."}, "notes": ["A Bader charge is not an oxidation state: in a salt it's usually smaller, and in an alloy it also counts how the atoms share the space.", "Our own script averages the atoms' charges, and gives any maximum of the density on a bond between two like atoms of a non-metal or metalloid to those atoms.", "Electrons between the atoms, as in an electride, count as an atom's unless the density has a maximum there.", "The values leave out spin–orbit coupling.", "The remaining notes are on the crystal's structure and ground state.", "r²SCAN can give a metal moments that are too large, or that the real one lacks, and can choose the wrong order."], "caution": "The crystal's structure or ground state is in some doubt; see the notes after the results.", "structure": {"cell": {"a": 6.367, "b": 4.354, "c": 9.201, "beta": 108.06}, "sites": [["La", "2e", 0.202, 0.25, 0.4245], ["La", "2e", 0.7212, 0.25, 0.9349], ["Ga", "2e", 0.1373, 0.25, 0.7872], ["Sn", "2e", 0.6373, 0.25, 0.2857]], "relaxed_in": "r²SCAN", "starting_structure": "a calculated one from the Alexandria database"}, "values": {"mean_charges_e": {"La": 1.29, "Ga": -1.19, "Sn": -1.38}, "mean_basin_volumes_Å3": {"La": 27.1, "Ga": 30.1, "Sn": 36.9}}, "ground_state": {"method": "r²SCAN", "program": "our DFT code", "energy_above_hull_meV_per_atom": 24, "magnetic_order": "ferromagnetic", "kind_of_order_is_decided_in_this_method": false}, "notes_on_the_results": {"notes": ["The remaining notes are on the crystal's structure and ground state.", "The magnetic order is undecided, since the lowest states are too close to rank with confidence."]}, "run_times": {"this_property": ["Our DFT code, r²SCAN single point with Bader charges (8 atoms, 360 k-points, spin-polarised): 54 s on 16 vCPUs (AMD EPYC)."]}}